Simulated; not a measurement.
{"material": "amorphous Be₀.₈Y₀.₂O₁.₁ on GaAs", "family": "amorphous insulators on silicon, germanium and other cubic channels", "design": {"channel": "GaAs", "host": "Be", "guest": "Y", "share": 0.2, "nitrogen": 0}, "what": "one periodic stack of amorphous Be₀.₈Y₀.₂O₁.₁ and GaAs(001), with two interfaces", "formula": "Be64Ga48Y16As40O100", "method": "A stack is periodic, with two abrupt interfaces on GaAs(001), and has no native oxide, interlayer, hydrogen or fixed charge. Both of the channel's faces end in Ga. The insulator has just enough extra anions to take the electrons of the faces' cut bonds. The insulator was melted and quenched between the faces by the learned potential PET-MAD, with every mass set to 25 u, under restraints that keep the channel whole, its back bonds free of anions, the anions apart and the film unpolarised. Then r²SCAN relaxed it for up to about eight steps at one k-point, with the channel's inner planes held, and lined up the two sides by the potentials at their atoms. The insulator's edges are medians over 6 cells of the glass alone, which PET-MAD quenched and r²SCAN relaxed. They are from PBE0 with 1/ε∞ of exact exchange, in one snapshot of PET-MAD's zero-point and 300 K vibrations. The channel's edges are HSE06's at r²SCAN's lattice, with the valence edge raised as spin–orbit coupling raises r²SCAN's. The code is our DFT code, but for the channel's lattice and spin–orbit shift and the glass's ε∞, which are VASP's.", "check_against_measurements": {"summary": "This method failed its check, against internal photoemission from one group on 12 channels and photoemission from seven groups on silicon. Between channels, a change in the insulator's conduction edge over the channel's valence edge was 0.68 eV off (root mean square), where 0.5 was allowed and predicting no change gives 0.70. A change of insulator was 0.69 eV off for electrons, against 0.64, and 0.87 for holes, against 0.92. Without silica, both were about twice as far off as predicting no change. Against internal photoemission, the conduction edges of insulators other than silica lay 0.5 eV too low on silicon, on average, and 0.5 eV too high on germanium. Barriers for holes were 0.7 eV too high on average, and Al₂O₃'s and HfO₂'s on silicon 0.9 to 2.3 eV too high. Nine of the alloy channels weren't compared, SiGe among them. The channel's gap, which the barrier for electrons subtracts, is unchecked, as are the density, the permittivity and the bonds.", "properties": {}}, "caveats": ["The potential feels no long-range field, and it sets where the ions near the interface end up, and so the interface's dipole. Melting eight pairs again in r²SCAN moved their mean barriers by up to 0.7 eV, and the standard errors leave that out.", "A stack has a gap if r²SCAN gives it over 0.3 eV at its one k-point. The others are averaged in, and the mean is unsound if they are the majority.", "By our own rule, a cell is partly crystallised if its cations' strongest Bragg peak is over half a perfect crystal's. Glassy ones have 0.15 to 0.4 of it, and some lie between.", "The hybrid's gaps of these glasses can miss those of real films by about 2 eV either way. Silica's is 9.9 eV against a measured 8.9 (Afanas'ev and Stesmans, 2000)."], "this_stack": {"electron_barrier_ev": 3.106, "hole_barrier_ev": 2.887, "r2scan_gap_at_one_k_point_ev": 1.762}, "mean_of_all_stacks": {"electron_barrier_ev": 2.821, "hole_barrier_ev": 3.172, "percent_with_a_gap": 100.0}, "partly_crystallised": false, "strongest_bragg_peak_of_the_cations": 0.12, "mean_atom_of_the_channel_faces": {"bonds_to_insulator_anions": 1.938, "bonds_to_insulator_cations": 0.125, "bonds_along_the_face": 0.0, "share_with_under_four_bonds": 0.062}, "largest_force_left_ev_angstrom": 0.03, "quench_ps": 15.0, "structure_from_learned_potential": {"lattice_angstrom": [[11.336, 0.0, 0.0], [0.0, 11.336, 0.0], [0.0, 0.0, 30.044]], "sites_fractional": [["Ga", 0.9955, 0.9898, 0.4631], ["Ga", 0.2279, 0.2859, 0.4748], ["Ga", 0.0189, 0.5405, 0.473], ["Ga", 0.23, 0.7482, 0.4633], ["Ga", 0.4845, 0.0316, 0.4699], ["Ga", 0.7129, 0.2157, 0.4859], ["Ga", 0.53, 0.5333, 0.4845], ["Ga", 0.723, 0.7603, 0.4719], ["As", 0.1088, 0.3897, 0.4219], ["As", 0.3627, 0.155, 0.4248], ["As", 0.1248, 0.881, 0.416], ["As", 0.3813, 0.6252, 0.4289], ["As", 0.6292, 0.3776, 0.435], ["As", 0.862, 0.127, 0.4288], ["As", 0.6028, 0.8846, 0.4249], ["As", 0.8668, 0.6382, 0.4281], ["Ga", 0.9946, 0.2492, 0.3777], ["Ga", 0.2577, 0.013, 0.3759], ["Ga", 0.9933, 0.7466, 0.3756], ["Ga", 0.2532, 0.5016, 0.3784], ["Ga", 0.506, 0.261, 0.3796], ["Ga", 0.7454, 0.998, 0.3784], ["Ga", 0.4949, 0.7481, 0.3775], ["Ga", 0.7518, 0.4983, 0.3814], ["As", 0.125, 0.125, 0.3302], ["As", 0.375, 0.375, 0.3302], ["As", 0.125, 0.625, 0.3302], ["As", 0.375, 0.875, 0.3302], ["As", 0.625, 0.125, 0.3302], ["As", 0.875, 0.375, 0.3302], ["As", 0.625, 0.625, 0.3302], ["As", 0.875, 0.875, 0.3302], ["Ga", 0.0, 0.0, 0.283], ["Ga", 0.25, 0.25, 0.283], ["Ga", 0.0, 0.5, 0.283], ["Ga", 0.25, 0.75, 0.283], ["Ga", 0.5, 0.0, 0.283], ["Ga", 0.75, 0.25, 0.283], ["Ga", 0.5, 0.5, 0.283], ["Ga", 0.75, 0.75, 0.283], ["As", 0.125, 0.375, 0.2358], ["As", 0.375, 0.125, 0.2358], ["As", 0.125, 0.875, 0.2358], ["As", 0.375, 0.625, 0.2358], ["As", 0.625, 0.375, 0.2358], ["As", 0.875, 0.125, 0.2358], ["As", 0.625, 0.875, 0.2358], ["As", 0.875, 0.625, 0.2358], ["Ga", 0.0, 0.25, 0.1887], ["Ga", 0.25, 0.0, 0.1887], ["Ga", 0.0, 0.75, 0.1887], ["Ga", 0.25, 0.5, 0.1887], ["Ga", 0.5, 0.25, 0.1887], ["Ga", 0.75, 0.0, 0.1887], ["Ga", 0.5, 0.75, 0.1887], ["Ga", 0.75, 0.5, 0.1887], ["As", 0.125, 0.125, 0.1415], ["As", 0.375, 0.375, 0.1415], ["As", 0.125, 0.625, 0.1415], ["As", 0.375, 0.875, 0.1415], ["As", 0.625, 0.125, 0.1415], ["As", 0.875, 0.375, 0.1415], ["As", 0.625, 0.625, 0.1415], ["As", 0.875, 0.875, 0.1415], ["Ga", 0.0041, 0.9944, 0.0956], ["Ga", 0.2551, 0.2505, 0.0916], ["Ga", 0.0061, 0.4896, 0.0946], ["Ga", 0.259, 0.7438, 0.0964], ["Ga", 0.5048, 0.999, 0.091], ["Ga", 0.7587, 0.2394, 0.0945], ["Ga", 0.5013, 0.4961, 0.0943], ["Ga", 0.7484, 0.7511, 0.0959], ["As", 0.1184, 0.3613, 0.0423], ["As", 0.3889, 0.1346, 0.0412], ["As", 0.1393, 0.8728, 0.0528], ["As", 0.3717, 0.6181, 0.0454], ["As", 0.6386, 0.3715, 0.0509], ["As", 0.8773, 0.1013, 0.0446], ["As", 0.6351, 0.8678, 0.0428], ["As", 0.8846, 0.6274, 0.0531], ["Ga", 0.0144, 0.1991, 0.9958], ["Ga", 0.2392, 0.0147, 0.004], ["Ga", 0.0231, 0.7373, 0.0083], ["Ga", 0.2183, 0.517, 0.9996], ["Ga", 0.543, 0.2494, 0.9954], ["Ga", 0.814, 0.9337, 0.9943], ["Ga", 0.5185, 0.7226, 0.0002], ["Ga", 0.7481, 0.5185, 0.0093], ["O", 0.6973, 0.4373, 0.864], ["Be", 0.7188, 0.5799, 0.857], ["Be", 0.6452, 0.5365, 0.7631], ["O", 0.5277, 0.0316, 0.7691], ["O", 0.4805, 0.1864, 0.6491], ["Y", 0.9748, 0.5666, 0.9062], ["Be", 0.6432, 0.4666, 0.6283], ["Y", 0.7266, 0.7179, 0.5724], ["Be", 0.259, 0.0408, 0.7777], ["Be", 0.4814, 0.1621, 0.7818], ["Y", 0.3244, 0.8505, 0.6857], ["O", 0.3982, 0.6244, 0.8224], ["O", 0.2395, 0.7127, 0.6408], ["Be", 0.521, 0.6841, 0.814], ["O", 0.697, 0.2245, 0.7103], ["O", 0.198, 0.2803, 0.6627], ["Y", 0.8568, 0.3802, 0.8157], ["O", 0.9707, 0.3184, 0.6713], ["Y", 0.5233, 0.4251, 0.8285], ["O", 0.1756, 0.5242, 0.8863], ["Be", 0.4376, 0.0581, 0.8993], ["O", 0.9321, 0.2168, 0.7809], ["O", 0.2757, 0.0282, 0.7236], ["O", 0.0157, 0.7486, 0.8773], ["Be", 0.5844, 0.8476, 0.6716], ["O", 0.6315, 0.6153, 0.9828], ["Be", 0.0814, 0.2033, 0.6659], ["O", 0.725, 0.4092, 0.6635], ["Y", 0.3438, 0.6455, 0.897], ["O", 0.116, 0.8696, 0.7392], ["O", 0.9955, 0.4573, 0.5251], ["Be", 0.9657, 0.739, 0.5936], ["O", 0.4929, 0.2742, 0.751], ["O", 0.3279, 0.3418, 0.831], ["Be", 0.0253, 0.3902, 0.6226], ["O", 0.8365, 0.0521, 0.578], ["Be", 0.4196, 0.4713, 0.6292], ["O", 0.7971, 0.5057, 0.9481], ["O", 0.1529, 0.6892, 0.8048], ["O", 0.9408, 0.7373, 0.7881], ["Be", 0.3845, 0.4891, 0.721], ["O", 0.1028, 0.6218, 0.9736], ["O", 0.3274, 0.4106, 0.594], ["O", 0.4972, 0.9656, 0.6775], ["Be", 0.8135, 0.9111, 0.704], ["O", 0.6659, 0.6641, 0.8953], ["O", 0.8559, 0.6012, 0.8512], ["Be", 0.5041, 0.8852, 0.5944], ["O", 0.2337, 0.8371, 0.5159], ["Be", 0.6278, 0.0429, 0.9521], ["Be", 0.4402, 0.4266, 0.9335], ["O", 0.3754, 0.1791, 0.8964], ["Be", 0.6244, 0.3037, 0.7415], ["Be", 0.5103, 0.0604, 0.6387], ["Be", 0.3917, 0.838, 0.7877], ["Be", 0.4099, 0.8954, 0.9476], ["Y", 0.0908, 0.9171, 0.9197], ["O", 0.5991, 0.8098, 0.6185], ["O", 0.1661, 0.1644, 0.5098], ["O", 0.281, 0.9189, 0.9576], ["Y", 0.7581, 0.778, 0.769], ["Be", 0.3952, 0.2178, 0.8465], ["O", 0.5325, 0.2215, 0.8338], ["O", 0.6373, 0.6475, 0.506], ["O", 0.4571, 0.4973, 0.8915], ["Be", 0.3139, 0.4924, 0.5474], ["Y", 0.8705, 0.1416, 0.7143], ["Be", 0.6956, 0.2738, 0.6626], ["O", 0.9397, 0.2614, 0.9474], ["O", 0.7265, 0.9507, 0.9431], ["O", 0.209, 0.0429, 0.8777], ["O", 0.1144, 0.6608, 0.4927], ["O", 0.2821, 0.9112, 0.8027], ["Y", 0.7504, 0.3163, 0.9199], ["Be", 0.4528, 0.3684, 0.5666], ["O", 0.1679, 0.3024, 0.7657], ["Y", 0.0843, 0.4462, 0.7139], ["Be", 0.118, 0.8988, 0.5437], ["O", 0.2641, 0.6205, 0.5594], ["Be", 0.9507, 0.6692, 0.6859], ["O", 0.9982, 0.9656, 0.5236], ["O", 0.6379, 0.6127, 0.8095], ["O", 0.0239, 0.7045, 0.6414], ["O", 0.4413, 0.6081, 0.6168], ["Be", 0.8509, 0.9688, 0.6194], ["Be", 0.9026, 0.7372, 0.8411], ["O", 0.5035, 0.7356, 0.6848], ["Be", 0.864, 0.9263, 0.5485], ["O", 0.5009, 0.0006, 0.9406], ["O", 0.7966, 0.8371, 0.8415], ["O", 0.2752, 0.5204, 0.75], ["O", 0.1293, 0.088, 0.796], ["O", 0.6683, 0.8832, 0.7127], ["Be", 0.7563, 0.1657, 0.5775], ["Be", 0.5481, 0.2537, 0.6092], ["O", 0.8043, 0.2348, 0.5351], ["O", 0.4347, 0.9646, 0.8616], ["Be", 0.1704, 0.7034, 0.5408], ["O", 0.6686, 0.6003, 0.6346], ["O", 0.485, 0.5623, 0.7468], ["Be", 0.137, 0.6201, 0.6414], ["Y", 0.6462, 0.8537, 0.888], ["O", 0.0577, 0.1212, 0.6223], ["O", 0.0925, 0.7898, 0.5744], ["O", 0.6873, 0.2142, 0.6167], ["Y", 0.8476, 0.0378, 0.8239], ["Be", 0.5328, 0.9693, 0.8178], ["O", 0.9947, 0.0152, 0.8679], ["O", 0.3839, 0.8292, 0.5854], ["O", 0.6481, 0.0189, 0.8437], ["O", 0.1048, 0.3314, 0.5845], ["Be", 0.2146, 0.3684, 0.6206], ["O", 0.013, 0.4914, 0.7856], ["O", 0.9572, 0.3851, 0.8788], ["Be", 0.5024, 0.1057, 0.5502], ["Be", 0.0722, 0.1849, 0.7651], ["Be", 0.338, 0.6859, 0.5983], ["Y", 0.9975, 0.174, 0.5579], ["Y", 0.3575, 0.2306, 0.6975], ["Be", 0.003, 0.7871, 0.7383], ["O", 0.5281, 0.0173, 0.5905], ["O", 0.8727, 0.8485, 0.5952], ["O", 0.4581, 0.767, 0.9439], ["O", 0.8959, 0.638, 0.5675], ["O", 0.9424, 0.846, 0.9718], ["O", 0.678, 0.4056, 0.7716], ["O", 0.9027, 0.4251, 0.6042], ["Be", 0.1145, 0.4073, 0.5422], ["Be", 0.544, 0.6776, 0.6361], ["O", 0.8849, 0.7884, 0.7081], ["O", 0.8362, 0.001, 0.6668], ["Be", 0.0216, 0.2966, 0.9087], ["O", 0.2025, 0.9987, 0.5693], ["Be", 0.6447, 0.1553, 0.8467], ["O", 0.053, 0.6476, 0.7242], ["O", 0.1146, 0.0841, 0.9728], ["O", 0.2336, 0.8092, 0.8774], ["Be", 0.2022, 0.8051, 0.7735], ["Be", 0.7471, 0.5593, 0.6801], ["O", 0.8332, 0.9783, 0.7555], ["Be", 0.6873, 0.5942, 0.9365], ["Be", 0.1056, 0.0556, 0.8434], ["Be", 0.922, 0.5079, 0.5655], ["O", 0.3958, 0.4237, 0.6793], ["O", 0.5416, 0.3993, 0.6094], ["O", 0.6861, 0.6175, 0.7237], ["Be", 0.2184, 0.4096, 0.9118], ["O", 0.227, 0.4115, 0.5143], ["O", 0.334, 0.7574, 0.7521], ["Y", 0.1902, 0.4787, 0.8137], ["O", 0.8841, 0.5455, 0.6818], ["O", 0.067, 0.1231, 0.712], ["O", 0.5233, 0.8199, 0.8061], ["Be", 0.3206, 0.9048, 0.5497], ["O", 0.7663, 0.2083, 0.8568], ["O", 0.6606, 0.1667, 0.9654], ["Be", 0.1393, 0.9952, 0.7121], ["O", 0.5426, 0.3585, 0.951], ["O", 0.1593, 0.9269, 0.6533], ["O", 0.345, 0.1464, 0.798], ["O", 0.5975, 0.106, 0.5043], ["Be", 0.2553, 0.0816, 0.5322], ["O", 0.1609, 0.2832, 0.9064], ["Be", 0.2399, 0.1678, 0.8993], ["Be", 0.2687, 0.2589, 0.7952], ["Be", 0.1293, 0.8004, 0.6294], ["Be", 0.0288, 0.633, 0.7765], ["Be", 0.2961, 0.9322, 0.8557], ["Be", 0.8659, 0.4245, 0.6547], ["Be", 0.5712, 0.98, 0.7244], ["Be", 0.553, 0.6446, 0.7151], ["O", 0.3823, 0.0238, 0.5226], ["Be", 0.1321, 0.7473, 0.8505], ["O", 0.126, 0.4864, 0.642], ["O", 0.4817, 0.2343, 0.5626], ["O", 0.4472, 0.4675, 0.5286], ["O", 0.3046, 0.4526, 0.9507], ["Be", 0.145, 0.0209, 0.6173], ["O", 0.7768, 0.8508, 0.5183], ["Be", 0.3589, 0.6249, 0.7687]]}, "structure_after_r2scan": {"lattice_angstrom": [[11.336, 0.0, 0.0], [0.0, 11.336, 0.0], [0.0, 0.0, 30.044]], "sites_fractional": [["Ga", 0.9993, 0.9921, 0.4631], ["Ga", 0.227, 0.2824, 0.4736], ["Ga", 0.0186, 0.5379, 0.4723], ["Ga", 0.2295, 0.747, 0.4621], ["Ga", 0.4837, 0.0298, 0.4686], ["Ga", 0.7128, 0.2126, 0.4852], ["Ga", 0.5296, 0.5326, 0.4835], ["Ga", 0.7227, 0.7589, 0.4709], ["As", 0.1079, 0.3887, 0.4211], ["As", 0.3631, 0.1554, 0.4242], ["As", 0.1252, 0.8814, 0.4154], ["As", 0.381, 0.6241, 0.4287], ["As", 0.6294, 0.377, 0.4347], ["As", 0.8621, 0.1262, 0.4286], ["As", 0.6019, 0.8835, 0.4244], ["As", 0.8662, 0.6369, 0.4278], ["Ga", 0.9937, 0.2481, 0.3777], ["Ga", 0.2584, 0.013, 0.3758], ["Ga", 0.9928, 0.7462, 0.3758], ["Ga", 0.2531, 0.5011, 0.3784], ["Ga", 0.5075, 0.2622, 0.3795], ["Ga", 0.7452, 0.9967, 0.3784], ["Ga", 0.4942, 0.747, 0.3772], ["Ga", 0.7508, 0.4973, 0.3812], ["As", 0.125, 0.125, 0.3302], ["As", 0.375, 0.375, 0.3302], ["As", 0.125, 0.625, 0.3302], ["As", 0.375, 0.875, 0.3302], ["As", 0.625, 0.125, 0.3302], ["As", 0.875, 0.375, 0.3302], ["As", 0.625, 0.625, 0.3302], ["As", 0.875, 0.875, 0.3302], ["Ga", 0.0, 0.0, 0.283], ["Ga", 0.25, 0.25, 0.283], ["Ga", 0.0, 0.5, 0.283], ["Ga", 0.25, 0.75, 0.283], ["Ga", 0.5, 0.0, 0.283], ["Ga", 0.75, 0.25, 0.283], ["Ga", 0.5, 0.5, 0.283], ["Ga", 0.75, 0.75, 0.283], ["As", 0.125, 0.375, 0.2358], ["As", 0.375, 0.125, 0.2358], ["As", 0.125, 0.875, 0.2358], ["As", 0.375, 0.625, 0.2358], ["As", 0.625, 0.375, 0.2358], ["As", 0.875, 0.125, 0.2358], ["As", 0.625, 0.875, 0.2358], ["As", 0.875, 0.625, 0.2358], ["Ga", 0.0, 0.25, 0.1887], ["Ga", 0.25, 0.0, 0.1887], ["Ga", 0.0, 0.75, 0.1887], ["Ga", 0.25, 0.5, 0.1887], ["Ga", 0.5, 0.25, 0.1887], ["Ga", 0.75, 0.0, 0.1887], ["Ga", 0.5, 0.75, 0.1887], ["Ga", 0.75, 0.5, 0.1887], ["As", 0.125, 0.125, 0.1415], ["As", 0.375, 0.375, 0.1415], ["As", 0.125, 0.625, 0.1415], ["As", 0.375, 0.875, 0.1415], ["As", 0.625, 0.125, 0.1415], ["As", 0.875, 0.375, 0.1415], ["As", 0.625, 0.625, 0.1415], ["As", 0.875, 0.875, 0.1415], ["Ga", 0.0044, 0.994, 0.0952], ["Ga", 0.2559, 0.2493, 0.0912], ["Ga", 0.0068, 0.4885, 0.0943], ["Ga", 0.2593, 0.7435, 0.0959], ["Ga", 0.5049, 0.9987, 0.0905], ["Ga", 0.7598, 0.2383, 0.0942], ["Ga", 0.5017, 0.4954, 0.0938], ["Ga", 0.7493, 0.75, 0.0955], ["As", 0.1179, 0.3592, 0.0417], ["As", 0.3897, 0.1334, 0.0402], ["As", 0.1388, 0.8717, 0.0521], ["As", 0.3715, 0.6166, 0.0446], ["As", 0.6392, 0.3701, 0.0503], ["As", 0.8768, 0.0996, 0.0438], ["As", 0.6348, 0.8663, 0.0421], ["As", 0.8848, 0.6257, 0.0524], ["Ga", 0.0157, 0.1965, 0.9948], ["Ga", 0.2399, 0.0121, 0.003], ["Ga", 0.024, 0.7351, 0.0074], ["Ga", 0.2185, 0.5143, 0.9989], ["Ga", 0.5453, 0.2471, 0.9943], ["Ga", 0.8141, 0.9312, 0.9934], ["Ga", 0.5187, 0.7203, 0.999], ["Ga", 0.7483, 0.5166, 0.0082], ["O", 0.6971, 0.4326, 0.8629], ["Be", 0.7183, 0.5752, 0.8558], ["Be", 0.6455, 0.5314, 0.762], ["O", 0.5287, 0.0273, 0.768], ["O", 0.4776, 0.1829, 0.6471], ["Y", 0.9739, 0.5626, 0.9054], ["Be", 0.6433, 0.4619, 0.6274], ["Y", 0.7271, 0.7139, 0.5712], ["Be", 0.2594, 0.0352, 0.7765], ["Be", 0.4813, 0.1575, 0.7805], ["Y", 0.3247, 0.8461, 0.684], ["O", 0.3979, 0.6206, 0.821], ["O", 0.2388, 0.7074, 0.6397], ["Be", 0.5216, 0.679, 0.8127], ["O", 0.696, 0.2176, 0.7091], ["O", 0.1983, 0.2737, 0.6606], ["Y", 0.856, 0.3754, 0.8145], ["O", 0.9709, 0.3137, 0.6703], ["Y", 0.5237, 0.42, 0.8275], ["O", 0.1757, 0.5194, 0.8854], ["Be", 0.4374, 0.0536, 0.898], ["O", 0.933, 0.2129, 0.7791], ["O", 0.2754, 0.023, 0.7223], ["O", 0.0152, 0.7442, 0.8761], ["Be", 0.5844, 0.8434, 0.6703], ["O", 0.6311, 0.6124, 0.9819], ["Be", 0.0809, 0.1978, 0.6644], ["O", 0.7244, 0.4033, 0.6625], ["Y", 0.3432, 0.6407, 0.8964], ["O", 0.1143, 0.8651, 0.7382], ["O", 0.9949, 0.4519, 0.5238], ["Be", 0.9654, 0.7345, 0.5922], ["O", 0.4924, 0.2693, 0.7495], ["O", 0.3275, 0.3361, 0.8294], ["Be", 0.0255, 0.3863, 0.6216], ["O", 0.8348, 0.0473, 0.5768], ["Be", 0.4189, 0.4674, 0.628], ["O", 0.7962, 0.5029, 0.947], ["O", 0.1527, 0.6847, 0.8036], ["O", 0.9399, 0.7317, 0.7871], ["Be", 0.3847, 0.4845, 0.7198], ["O", 0.1032, 0.6192, 0.9726], ["O", 0.3273, 0.4069, 0.5925], ["O", 0.4983, 0.9622, 0.6761], ["Be", 0.8134, 0.9055, 0.7028], ["O", 0.6635, 0.6592, 0.894], ["O", 0.8554, 0.5967, 0.8503], ["Be", 0.504, 0.8816, 0.5934], ["O", 0.2333, 0.8347, 0.5149], ["Be", 0.6287, 0.0394, 0.9515], ["Be", 0.4395, 0.4219, 0.9327], ["O", 0.3749, 0.1742, 0.8949], ["Be", 0.6239, 0.2984, 0.7402], ["Be", 0.5108, 0.0571, 0.6374], ["Be", 0.3908, 0.8313, 0.7867], ["Be", 0.4116, 0.8928, 0.9469], ["Y", 0.0915, 0.9133, 0.9189], ["O", 0.5989, 0.8058, 0.6172], ["O", 0.162, 0.1583, 0.5071], ["O", 0.2824, 0.9163, 0.9565], ["Y", 0.7578, 0.7737, 0.7681], ["Be", 0.3949, 0.2128, 0.8451], ["O", 0.5325, 0.2162, 0.8322], ["O", 0.6374, 0.6459, 0.5047], ["O", 0.454, 0.4908, 0.8901], ["Be", 0.3136, 0.4895, 0.546], ["Y", 0.8709, 0.1356, 0.7134], ["Be", 0.6947, 0.2679, 0.6616], ["O", 0.9396, 0.2577, 0.9464], ["O", 0.727, 0.9469, 0.942], ["O", 0.2095, 0.0379, 0.8764], ["O", 0.1141, 0.6588, 0.4912], ["O", 0.2819, 0.9059, 0.8016], ["Y", 0.7528, 0.3117, 0.9188], ["Be", 0.4532, 0.3652, 0.565], ["O", 0.1679, 0.2969, 0.7641], ["Y", 0.0849, 0.4414, 0.7132], ["Be", 0.1175, 0.8953, 0.5426], ["O", 0.2639, 0.6173, 0.5579], ["Be", 0.9505, 0.664, 0.6847], ["O", 0.998, 0.9612, 0.5229], ["O", 0.6376, 0.607, 0.8082], ["O", 0.0231, 0.6995, 0.6401], ["O", 0.4407, 0.6041, 0.6156], ["Be", 0.8498, 0.964, 0.6182], ["Be", 0.9021, 0.7322, 0.8401], ["O", 0.5037, 0.7312, 0.6834], ["Be", 0.8638, 0.9224, 0.5473], ["O", 0.5021, 0.998, 0.9392], ["O", 0.7959, 0.8319, 0.8405], ["O", 0.2748, 0.5157, 0.7488], ["O", 0.1297, 0.0833, 0.7947], ["O", 0.6681, 0.8781, 0.7115], ["Be", 0.7549, 0.1605, 0.5763], ["Be", 0.5466, 0.25, 0.6077], ["O", 0.8036, 0.2318, 0.5345], ["O", 0.4343, 0.9593, 0.8605], ["Be", 0.1702, 0.7005, 0.5395], ["O", 0.6683, 0.5957, 0.6337], ["O", 0.4845, 0.5582, 0.7454], ["Be", 0.1359, 0.6153, 0.6403], ["Y", 0.6451, 0.8495, 0.8873], ["O", 0.0551, 0.1164, 0.6208], ["O", 0.0924, 0.786, 0.5732], ["O", 0.6855, 0.209, 0.6155], ["Y", 0.8479, 0.032, 0.8232], ["Be", 0.5327, 0.964, 0.8166], ["O", 0.9953, 0.0109, 0.8669], ["O", 0.3836, 0.8258, 0.5844], ["O", 0.6476, 0.0136, 0.8428], ["O", 0.1047, 0.3271, 0.5831], ["Be", 0.2151, 0.3636, 0.6191], ["O", 0.0135, 0.4866, 0.7844], ["O", 0.9562, 0.3806, 0.8778], ["Be", 0.5014, 0.1022, 0.5489], ["Be", 0.0722, 0.18, 0.7639], ["Be", 0.3368, 0.6814, 0.5973], ["Y", 0.9957, 0.1709, 0.5565], ["Y", 0.3555, 0.2251, 0.6964], ["Be", 0.0022, 0.7819, 0.7371], ["O", 0.5273, 0.0138, 0.589], ["O", 0.8726, 0.8439, 0.594], ["O", 0.4597, 0.7645, 0.942], ["O", 0.8961, 0.6334, 0.5657], ["O", 0.9436, 0.8447, 0.971], ["O", 0.6773, 0.4003, 0.7701], ["O", 0.9028, 0.4214, 0.6033], ["Be", 0.1142, 0.403, 0.5409], ["Be", 0.5438, 0.6732, 0.6348], ["O", 0.8841, 0.7829, 0.7069], ["O", 0.836, 0.9955, 0.6657], ["Be", 0.0215, 0.292, 0.9075], ["O", 0.2015, 0.9963, 0.5679], ["Be", 0.6447, 0.1499, 0.8454], ["O", 0.0526, 0.6428, 0.723], ["O", 0.1164, 0.0825, 0.9715], ["O", 0.2335, 0.8042, 0.8764], ["Be", 0.2013, 0.7998, 0.7721], ["Be", 0.7467, 0.5555, 0.6793], ["O", 0.8333, 0.9725, 0.7545], ["Be", 0.6854, 0.5896, 0.9354], ["Be", 0.1061, 0.0511, 0.8423], ["Be", 0.9213, 0.503, 0.5643], ["O", 0.3941, 0.4196, 0.6778], ["O", 0.5416, 0.3956, 0.6081], ["O", 0.6859, 0.6127, 0.7227], ["Be", 0.2187, 0.4052, 0.9111], ["O", 0.2264, 0.4082, 0.513], ["O", 0.333, 0.7524, 0.7505], ["Y", 0.1904, 0.4734, 0.813], ["O", 0.8832, 0.5407, 0.6809], ["O", 0.0671, 0.1176, 0.7107], ["O", 0.5232, 0.8148, 0.8046], ["Be", 0.3204, 0.9019, 0.5488], ["O", 0.7661, 0.2035, 0.8553], ["O", 0.6626, 0.1631, 0.9648], ["Be", 0.1388, 0.9905, 0.7116], ["O", 0.5437, 0.3548, 0.9495], ["O", 0.1592, 0.9221, 0.6514], ["O", 0.345, 0.1413, 0.7964], ["O", 0.5975, 0.1027, 0.5027], ["Be", 0.2529, 0.0775, 0.5301], ["O", 0.1608, 0.2792, 0.9052], ["Be", 0.2394, 0.1631, 0.8984], ["Be", 0.2679, 0.2531, 0.7938], ["Be", 0.129, 0.7958, 0.6282], ["Be", 0.0287, 0.628, 0.7754], ["Be", 0.2958, 0.9269, 0.8545], ["Be", 0.8654, 0.4198, 0.6538], ["Be", 0.5722, 0.976, 0.7231], ["Be", 0.5531, 0.6402, 0.7138], ["O", 0.3808, 0.0211, 0.521], ["Be", 0.1318, 0.7425, 0.8495], ["O", 0.1261, 0.4817, 0.6409], ["O", 0.482, 0.2314, 0.5606], ["O", 0.4469, 0.4641, 0.527], ["O", 0.3042, 0.4478, 0.9502], ["Be", 0.1432, 0.0167, 0.6158], ["O", 0.7758, 0.8487, 0.5172], ["Be", 0.3581, 0.6204, 0.7675]]}, "definitions": "The barrier for holes is the channel's valence edge less the insulator's, and that for electrons is the insulator's conduction edge less the channel's. By our own rule, the glass's valence edge passes over one filled level for every 20 anions, which in oxides usually puts it 0.2 to 0.7 eV under the highest, and with nitrogen can put it further. Its conduction edge passes over up to as many empty levels that are spread over fewer than ten atoms.", "run_times": ["r²SCAN and HSE06 on the channel's crystal in our DFT code (8 atoms): 46 s on 16 vCPUs (Intel Xeon).", "melt, quench and vibrations of the glass with PET-MAD, 6 runs (126 atoms): 1,318 to 4,659 s each on 4 vCPUs (AMD EPYC, Intel Xeon).", "r²SCAN relaxation of the glass in our DFT code, 6 runs (126 atoms): 101 to 212 s each on 16 vCPUs (AMD EPYC, Intel Xeon).", "levels of the glass in our DFT code, once with HSE06 and twice with dielectric-dependent PBE0, 6 runs (126 atoms): 163 to 293 s each on 16 vCPUs (AMD EPYC, Intel Xeon).", "melt and quench of the insulator on the channel with PET-MAD, 10 runs (268 atoms): 746 to 2,646 s each on 16 vCPUs (AMD EPYC, Intel Xeon).", "r²SCAN relaxation of the stack in our DFT code, 10 runs (268 atoms): 151 to 415 s each on 16 vCPUs (AMD EPYC, Intel Xeon)."]}